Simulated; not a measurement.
{"formula": "NaSn2(PO4)3", "space_group": "R-3c", "property": "point defect", "of": {"defect": "interstitial Na"}, "method": {"name": "r²SCAN supercell at one k-point, searched from several starting structures in PBEsol, corrected for its size, and set against HSE06's band edges", "program": "VASP 6.6.1, with our DFT code for the band edges and the permittivity, and pydefect 0.10.1 for the correction"}, "notes": ["Charges from +1 to −1 were calculated, in a supercell of 108 atoms whose images lie 8.9 Å apart. There, at one mean-value k-point, away from Γ, VASP relaxed seven defect structures with PBEsol, and then, with r²SCAN, the best at each charge that the defect held. A relaxation stops, often at its first step in the second functional, once it is predicted to gain under 4 meV more in the first or 8 meV in the second, and that gain is counted. One that runs out of steps may have up to 50 meV left. The size correction (after Kumagai and Oba) uses a static permittivity of 6.2 to 6.7 by axis.", "Only its likeliest places were calculated, so a lower one may have been missed. Only the nearest neighbours are listed, so longer bonds may be left out. HSE06 often makes so wide a gap too narrow, by a few tenths of an eV or, in the widest, by over 2 eV, so levels may lie further from one edge or both than is given, and one just inside the true gap may be missed. The edges' error also passes into the formation energies of charged states, and of those with a shallow or localised carrier.", "The remaining notes are on the crystal's structure and ground state.", "The gap in r²SCAN is typically 20 to 30% too narrow, by our tests."], "caution": "Some of these results are doubtful; see the notes after them.", "structure": {"cell": {"a": 8.673, "c": 22.231}, "sites": [["Na", "6b", 0, 0, 0], ["Sn", "12c", 0, 0, 0.1452], ["P", "18e", 0.2926, 0, 0.25], ["O", "36f", 0.0182, 0.2053, 0.1929], ["O", "36f", 0.0222, 0.1887, 0.9146]], "relaxed_in": "r²SCAN", "starting_structure": "a calculated one from the Materials Project"}, "values": {"host_band_gap_eV": 5.36, "stable_charges": null, "transition_levels": [{"charges": "+1/0", "above_valence_band_eV": null, "below_conduction_band_eV": null}], "formation_energy_with_fermi_level_at_valence_band_top_eV": {"+1": -3.0, "0": null}, "formation_energy_with_fermi_level_in_mid_gap_eV": -0.32, "growth_for_these_energies": {"favours_the_defect": "most", "chemical_potentials_from_elements_at_0_K_eV": {"Na": -2.26}, "in_equilibrium_with": ["solid Na₂Sn(PO₄)₂ (structure by analogy)", "solid NaSn₄(PO₄)₃ from the Materials Project"]}, "opposite_growth": {"chemical_potentials_from_elements_at_0_K_eV": {"Na": -3.9}, "in_equilibrium_with": ["O₂ gas at 1000 K and 1 bar", "solid SnO₂ from the Materials Project", "solid SnP₂O₇ from the Materials Project"], "adds_to_formation_energy_eV": 1.64}, "unpaired_electrons": {"+1": 0, "0": 1}}, "ground_state": {"method": "r²SCAN", "program": "our DFT code", "energy_above_hull_meV_per_atom": 0, "magnetic_order": "none"}, "notes_on_the_results": {"notes": ["Aligned by the mean electrostatic potential, HSE06's valence-band top lies 0.88 eV below r²SCAN's, and its conduction-band bottom 0.28 eV above r²SCAN's, whose gap is 4.20 eV with the supercell's settings. These values leave out spin–orbit coupling, which hardly changes the ground state's gap. Unless it is said below, a deep level stays put while those edges move, so its depth changes by that edge's shift.", "At a charge of +1, it has 8 O at 2.39 to 2.73 Å and 2 P at 2.90 Å. At a charge of −1, it has 7 O at 2.22 to 2.68 Å, and 2 O atoms have moved 1.2 to 1.4 Å off their sites. At a charge of 0 the defect has the localised electron. 47% of its orbital is on one Sn, with 28% in all on three O nearby. The Sn's 6 bonds to O, of 1.99 to 2.07 Å, lengthen by between 0.08 and 0.23 Å.", "From its element at 0 K, whatever else that would form, it costs 2.26 eV less.", "The following capture's numbers are only for information, and aren't settled, since the energy of one of its two charges isn't. At a charge of 0 the defect can capture a hole from the valence-band top, which frees 4.01 eV. The atoms then move, by 4.2 amu^½ Å in mass-weighted distance, and give 1.82 eV to phonons, so the emission peaks at 2.18 eV. Of that relaxation, 0.35 eV is the correction for the cell's size, mostly for the ions' polarisation beyond it. The motion and its forces are only those within the cell. By the forces that set off that motion, the phonons' mean energy is 76 meV, and so the Huang–Rhys factor is 24. That makes the band 0.87 eV wide at half its height in the cold, and 0.92 eV at 300 K. The two states' parabolas cross 0.65 eV up, which is the classical barrier to capture without light. Any error in HSE06's gap passes into these energies.", "At a charge of −1 at least one starting structure didn't settle, or rearranged the whole cell, and is left out. At a charge of −1 the defect has more electrons than its kind usually holds. The extra electrons may be trapped on the host's atoms beside it, and no run shows whether they would be lower if trapped far away.", "At a charge of 0 the electron is loosely trapped. In our tests such ones came out up to 1.1 eV deeper than in HSE06, so that charge's energy and levels aren't settled. A charge more negative than 0 would be unusual for this defect, and isn't counted. Whether a charge more negative than 0 is stable isn't known, since that turns on an energy that this method can't give.", "These numbers aren't settled, and are only for information. The charges that came out stable are +1, 0 and −1. With the Fermi level at the valence-band top, the formation energy came out at 1.01 eV at a charge of 0 and 5.46 eV at −1. A localised carrier's energy is from an orbital of the distorted cell without it, and moves with its band edge from r²SCAN to HSE06. Counted from the valence-band top, the runs put the level (+1/0) at 4.00 eV and the level (0/−1) at 4.45 eV.", "O₂ is taken as no richer than at 1000 K and 1 bar, and all else is at 0 K. With the Fermi level less than 3.00 eV above the valence-band top its energy is below zero, so it would form until it had pushed the Fermi level back.", "Another form of this crystal is 1 meV per atom lower, so this one may be unstable to a distortion that this supercell can't hold."], "on_the_method": {"known_error": "This sort of defect wasn't checked systematically, but donors' levels deeper than 0.1 eV were 0.4 eV from measured ones on average, and anion vacancies' 0.6 eV; formation energies were 0.5 eV off for Schottky and Frenkel pairs, nearly all in halides, and a like calculation of neutral oxygen vacancies was 0.8 eV off."}}, "run_times": {"this_property": ["Our DFT code, r²SCAN single point (36 atoms, 25 k-points): 17 s on 4 vCPUs (Intel Xeon).", "Our DFT code, HSE06 single point (36 atoms, 16 k-points): 93 s on 16 vCPUs (Intel Xeon).", "Our DFT code, r²SCAN single point with band energies (36 atoms, 50 k-points, bands at 4 k-points): 30 s on 16 vCPUs (Intel Xeon).", "Our DFT code, r²SCAN DFPT Γ-point phonons, permittivity and Born charges with their ground state (36 atoms, 25 k-points, further k-points of its own for the field's response): 47 s on 16 vCPUs (AMD EPYC).", "pydefect, finite-size charge corrections, 12 runs: 2 to 6 s each on 4 vCPUs (AMD EPYC), summing to 40 s.", "Its runs, timed or not, include those on the perfect crystal, and any on an element, but not those behind its hull of competing phases."]}}